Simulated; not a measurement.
{"formula": "Na2Te2O5", "space_group": "C2/c", "property": "point defect", "of": {"defect": "Sb on Te's site", "site": ["Te", "8f", 0.1896, 0.4114, 0.4537]}, "method": {"name": "r²SCAN supercell at one k-point, searched from several starting structures in PBEsol, corrected for its size, and set against HSE06's band edges", "program": "VASP 6.6.1, with our DFT code for the band edges and the permittivity, and pydefect 0.10.1 for the correction", "known_error": "Twenty donors' levels were 0.15 eV from measured ones on average, but the seven deeper than 0.1 eV were 0.4 off and the worst 1.4, and localised holes were up to 0.8 eV too deep; formation energies were 0.5 eV off for Schottky and Frenkel pairs, nearly all in halides, and a like calculation of neutral oxygen vacancies was 0.8 eV off."}, "notes": ["Charges from +1 to −1 were calculated, in a supercell of 72 atoms whose images lie 9.8 Å apart. There, at one mean-value k-point, away from Γ, VASP relaxed nine defect structures with PBEsol, and then, with r²SCAN, the best at each charge that the defect held. A relaxation stops, often at its first step in the second functional, once it is predicted to gain under 4 meV more in the first or 8 meV in the second, and that gain is counted. One that runs out of steps may have up to 50 meV left. The size correction (after Kumagai and Oba) uses a static permittivity of 6 to 40 by axis. Of two sites it is on the one that is lowest at a charge of −1, by 0.00 eV in PBEsol. Its other charges were started only there, and on another site its levels may differ.", "The remaining notes are on the crystal's structure and ground state.", "The gap in r²SCAN is typically 20 to 30% too narrow, by our tests."], "caution": "Some of these results are doubtful; see the notes after them.", "structure": {"cell": {"a": 23.513, "b": 4.894, "c": 9.741, "beta": 102.63}, "sites": [["Na", "8f", 0.0511, 0.0174, 0.4111], ["Na", "8f", 0.1709, 0.0068, 0.706], ["Te", "8f", 0.06, 0.4954, 0.1779], ["Te", "8f", 0.1896, 0.4114, 0.4537], ["O", "8f", 0.046, 0.47, 0.861], ["O", "8f", 0.0523, 0.1194, 0.1549], ["O", "8f", 0.1459, 0.4958, 0.248], ["O", "8f", 0.1475, 0.0989, 0.4621], ["O", "8f", 0.2469, 0.252, 0.3654]], "relaxed_in": "r²SCAN", "starting_structure": "a measured one from the Crystallography Open Database"}, "values": {"host_band_gap_eV": 4.09, "stable_charges": [1, 0, -1], "transition_levels": [{"charges": "+1/0", "above_valence_band_eV": null, "below_conduction_band_eV": null}, {"charges": "0/-1", "above_valence_band_eV": 1.47, "below_conduction_band_eV": 2.62, "kind": "hole localised at the defect"}], "formation_energy_with_fermi_level_at_valence_band_top_eV": {"+1": 1.4, "0": 1.69, "-1": 3.16}, "formation_energy_with_fermi_level_in_mid_gap_eV": 1.11, "growth_for_these_energies": {"favours_the_defect": "most", "chemical_potentials_from_elements_at_0_K_eV": {"Sb": -1.6, "Te": 0.0}, "in_equilibrium_with": ["elemental Te", "solid Na₂TeO₃ from the Materials Project", "solid NaSbO₃ from the Materials Project"]}, "unpaired_electrons": {"+1": 0, "0": 1, "-1": 0}}, "ground_state": {"method": "r²SCAN", "program": "our DFT code", "energy_above_hull_meV_per_atom": 0, "magnetic_order": "none"}, "notes_on_the_results": {"notes": ["Aligned by the mean electrostatic potential, HSE06's valence-band top lies 0.48 eV below r²SCAN's, and its conduction-band bottom 0.26 eV above r²SCAN's, whose gap is 3.35 eV with the supercell's settings. These values leave out spin–orbit coupling, which narrows the ground state's gap by 0.04 eV. Unless it is said below, a deep level stays put while those edges move, so its depth changes by that edge's shift.", "The level (+1/0) isn't settled, since if the localised hole comes out too deep, it comes out too near the valence band. The crossing (+1/−1) doesn't depend on that, and lies 0.88 eV above the valence-band top. At the level (0/−1) the hole is localised on and around one Sb (one with 4 O neighbours). Its energy is taken from the orbital that it empties, in the distorted cell with that orbital filled, since r²SCAN would spread it out, and moves with the valence-band top from r²SCAN to HSE06. In our tests holes that spread this far over their neighbours came out 0.2 to 0.3 eV too deep in a cell of the usual size.", "At a charge of −1, it has 4 O at 1.90 to 2.27 Å, where Te had 4 O at 1.83 to 2.20 Å. At a charge of +1, it has 4 O at 1.84 to 1.99 Å, where Te had 4 O at 1.83 to 2.20 Å, and lies 0.4 Å off the site. At a charge of 0 the defect has the localised hole. 33% of its orbital is on one Sb, with 51% in all on four O nearby. The Sb's 4 bonds to O, of 1.90 to 2.27 Å, shorten by between 0.03 and 0.16 Å. The Sb moves 0.18 Å relative to those neighbours.", "The following capture's numbers are only for information, and aren't settled, since the carrier is loosely trapped, and in GaN such a one's emission came out 0.8 eV too low. At a charge of 0 the defect can capture an electron from the conduction-band bottom, which frees 2.62 eV. The atoms then move, by 3.3 amu^½ Å in mass-weighted distance, and give 1.03 eV to phonons, so the emission peaks at 1.59 eV. Of that relaxation, 0.39 eV is the correction for the cell's size, mostly for the ions' polarisation beyond it. The motion and its forces are only those within the cell. By the forces that set off that motion, the phonons' mean energy is 56 meV, and so the Huang–Rhys factor is 19. That makes the band 0.56 eV wide at half its height in the cold, and 0.63 eV at 300 K. The two states' parabolas cross 0.61 eV up, which is the classical barrier to capture without light. Any error in HSE06's gap passes into these energies.", "By this method a hole also traps itself in the perfect crystal, by 0.44 eV, so no more than the rest of its depth binds it to the defect.", "These numbers aren't settled, and are only for information. Counted from the valence-band top, the runs put the level (+1/0) at 0.29 eV.", "O₂ is taken as no richer than at 1000 K and 1 bar, and all else is at 0 K. With the Fermi level less than 0.93 eV below the conduction-band bottom its energy is below zero, so it would form until it had pushed the Fermi level back.", "Only the nearest neighbours are listed, so longer bonds may be left out. HSE06 often makes so wide a gap too narrow, by a few tenths of an eV or, in the widest, by over 2 eV, so levels may lie further from one edge or both than is given, and one just inside the true gap may be missed. The edges' error also passes into the formation energies of charged states, and of those with a shallow or localised carrier."]}, "run_times": {"this_property": ["Our DFT code, r²SCAN single point (36 atoms, 25 k-points): 34 s on 4 vCPUs (Intel Xeon Platinum 8259CL).", "Our DFT code, HSE06 single point with band energies (36 atoms, 10 k-points, bands at 4 k-points): 4.7 min on 16 vCPUs (Intel Xeon).", "Our DFT code, r²SCAN single point with band energies (36 atoms, 36 k-points, bands at 4 k-points): 36 s on 4 vCPUs (Intel Xeon 6975P-C).", "Our DFT code, r²SCAN DFPT Γ-point phonons, permittivity and Born charges with their ground state (36 atoms, 25 k-points, further k-points of its own for the field's response): 8 s on one H100 GPU.", "pydefect, finite-size charge corrections, 17 runs: 2 to 6 s each on 4 vCPUs (AMD EPYC), summing to 46 s.", "Its runs, timed or not, include those on the perfect crystal, and any on an element, but not those behind its hull of competing phases."]}}